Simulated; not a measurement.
{"formula": "YScRuO6", "space_group": "P-31c", "property": "orbital make-up of the electronic states", "method": {"name": "r²SCAN, with Löwdin's projections of the states", "program": "our DFT code", "known_error": "In our tests on 61 crystals, our DFT code and VASP agreed within 0.05 eV on a centre and 1 point on a share nine times in ten, but another choice of orbitals often changes a share by 10 to 60% of itself, and typically moves a centre by 0.1 eV, or by 0.3 for an early metal's d and 0.7 for a metal's p."}, "notes": ["Our DFT code projects the states on free atoms' orbitals, made orthogonal by Löwdin's method, and our own script averages over energy, so counts and shares are approximate.", "A shell's centre is the mean energy of the middle 80% of its filled states, over all its element's atoms, and its marks are the means around their 10% and 90% points. Its count includes its share of the bonds, so a formally empty shell has one too.", "What a shell has below the lowest energy that is counted, as in the 2s bands of N, O and F, is left out, so its count can be short.", "Energies are from the Fermi level, and states are counted down to −12 eV. A shell may have gaps between its marks, so its centre is a mean and needn't be a level. Weight in a distant band can pull a mark far out, and the centre too.", "Densities of states are of both spins, and are converged to about 5%, except beside narrow peaks and in dips. Those at the Fermi level are averaged over about 0.1 eV, so beside a steep edge they take in its tail.", "The rest of the states lies in shells that aren't named, such as most elements' outer s, or in no orbital, as between the atoms. Most metals' empty p shells aren't projected on, so their neighbours' counts and shares take in part of that weight.", "The d shells of Y and Sc are wide enough to take in part of the neighbours' states, so their weight in the filled states and at the Fermi level can be too high.", "The remaining notes are on the crystal's structure and ground state.", "Without a U, r²SCAN can turn an insulating oxide or halide with moments into a metal.", "r²SCAN can give a metal moments that are too large, or that the real one lacks, and can choose the wrong order."], "caution": "The crystal's structure or ground state is in some doubt; see the notes after the results.", "values": {"filled_shells": {"Y 4d": {"electrons_per_atom": 1.1, "centre_eV": -3.33, "lower_mark_eV": -5.8, "upper_mark_eV": -1.2}, "Sc 3d": {"electrons_per_atom": 1.2, "centre_eV": -3.25, "lower_mark_eV": -5.5, "upper_mark_eV": -1.4}, "Ru 4d": {"electrons_per_atom": 5.4, "centre_eV": -4.91, "lower_mark_eV": -6.1, "upper_mark_eV": -0.6}, "O 2p": {"electrons_per_atom": 4.8, "centre_eV": -2.8, "lower_mark_eV": -5.5, "upper_mark_eV": -1.1}}, "states_at_the_fermi_level_per_eV_per_atom": 0.38, "mean_states_per_eV_per_atom_in_ranges_from_the_fermi_level": {"−1.5 to 0 eV": 0.52, "−0.3 to 0 eV": 0.37, "0 to 0.3 eV": 0.36, "0 to 1.5 eV": 0.29}, "shares_at_the_fermi_level_percent": {"O 2p": 59, "Ru 4d": 36, "Sc 3d": 1, "Y 4d": 1, "the rest": 3}, "states_at_the_fermi_level_per_eV_per_atom_of_its_element": {"Y 4d": 0.037, "Sc 3d": 0.044, "Ru 4d": 1.23, "O 2p": 0.34}}, "structure": {"cell": {"a": 5.228, "c": 9.568}, "sites": [["Y", "2b", 0, 0, 0], ["Sc", "2c", "1/3", "2/3", 0.25], ["Ru", "2d", "2/3", "1/3", 0.25], ["O", "12i", 0.0254, 0.3681, 0.6379]], "relaxed_in": "r²SCAN", "starting_structure": "a calculated one from the Alexandria database"}, "ground_state": {"method": "r²SCAN", "program": "our DFT code", "energy_above_hull_meV_per_atom": 84, "magnetic_order": "ferromagnetic"}, "notes_on_the_results": {"notes": ["Within 1.5 eV of the Fermi level the density of states, per eV and atom and averaged over about 0.1 eV, is highest (1.16) at −1.35 eV. It stays above half of that from −2.88 to −1.02 eV, which reaches beyond those 1.5 eV. Unaveraged, it is under 0.002, as in a gap or a very light band, from about +0.33 to +0.58 eV.", "The remaining notes are on the crystal's structure and ground state.", "The Ru ions lie on a symmetry axis and, by a rough count from the net moment, may have their d level partly filled. Uniform strains that split it led to no clearly lower state, but no run started from a Jahn–Teller distortion that alternates from ion to ion. So r²SCAN could have missed a gap that needs such a distortion, or an order of the orbitals or charges.", "The ground state leaves out spin–orbit coupling, which is strong on Ru, and can change or remove the moments, and with them the order and any gap."]}, "run_times": {"this_property": ["Our DFT code, r²SCAN single point with density of states (18 atoms, 256 k-points, 1,575-point k-mesh for the density of states, spin-polarised): 50 s on 16 vCPUs (AMD EPYC)."]}}